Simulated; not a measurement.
{"formula": "BiKrF7", "space_group": "P2_1/c", "property": "electric field gradients and quadrupole couplings", "method": {"name": "r²SCAN+rVV10", "program": "dft", "known_error": "In our tests on 74 crystals, 83 quadrupole couplings of various elements lay typically 10% from the measured ones, and within 25% four times in five, though small ones can be far off."}, "notes": ["The gradients are for atoms at rest. Vzz is the tensor's principal value of largest size. A coupling is the size of eQVzz/h, for the isotope's tabulated quadrupole moment Q (Stone, IAEA, INDC(NDS)-0833, 2021, and for Bi arXiv:2503.19488). A site's number counts its element's sites in the structure's order. The gradients are calculated with harder PAW data than usual, which can change the gradients at elements other than Bi by about a tenth.", "Spin–orbit coupling is left out, which can move the gradients at and beside Bi. In our tests it moved some heavy elements' by next to nothing, and Bi's in Bi₂Se₃ by over half.", "The remaining notes are on the crystal's structure and ground state.", "In a crystal of molecules, the gap in r²SCAN+rVV10 was typically 35 to 45% narrower than by G₀W₀ in our tests."], "values": {"sites": {"Bi": {"Vzz_1e21_V_per_m2": 23.1, "asymmetry": 0.18, "Vzz_axis": "towards a neighbouring F", "isotope": "209Bi", "quadrupole_coupling_size_MHz": 236, "highest_NQR_line_MHz": 39.2}, "Kr": {"Vzz_1e21_V_per_m2": 168, "asymmetry": 0.01, "isotope": "83Kr", "quadrupole_coupling_size_MHz": 1055, "highest_NQR_line_MHz": 176}, "F1": {"Vzz_1e21_V_per_m2": 19.5, "asymmetry": 0.04}, "F2": {"Vzz_1e21_V_per_m2": 18.4, "asymmetry": 0.04}, "F3": {"Vzz_1e21_V_per_m2": 19.5, "asymmetry": 0.02}, "F4": {"Vzz_1e21_V_per_m2": 19.8, "asymmetry": 0.09}, "F5": {"Vzz_1e21_V_per_m2": 18.9, "asymmetry": 0.46}, "F6": {"Vzz_1e21_V_per_m2": 41.5, "asymmetry": 0.02}, "F7": {"Vzz_1e21_V_per_m2": 19.0, "asymmetry": 0.06}}}, "structure": {"cell": {"a": 5.161, "b": 10.608, "c": 10.76, "beta": 96}, "sites": [["Bi", "4e", 0.097, 0.009, 0.2622], ["Kr", "4e", 0.4837, 0.7312, 0.9784], ["F", "4e", 0.0092, 0.6401, 0.1217], ["F", "4e", 0.0926, 0.5822, 0.3907], ["F", "4e", 0.1899, 0.103, 0.6963], ["F", "4e", 0.2555, 0.6359, 0.6826], ["F", "4e", 0.3038, 0.5611, 0.9335], ["F", "4e", 0.3528, 0.1221, 0.9781], ["F", "4e", 0.4176, 0.1105, 0.2482]], "relaxed_in": "r²SCAN+rVV10", "starting_structure": "a measured one from the Crystallography Open Database"}, "ground_state": {"method": "r²SCAN+rVV10", "program": "dft", "energy_above_hull_meV_per_atom": 0, "magnetic_order": "none"}, "notes_on_the_results": {"notes": ["By Löwdin's projections, Bi's p orbital along the axis of Vzz holds 0.46 electrons, and the two across it 0.45 each on average. These counts move charge from anions to cations, so they compare only between sites with like neighbours, and to about 0.03 electron. In our tests an imbalance of under 0.2 electron followed the gradient poorly.", "The remaining notes are on the crystal's structure and ground state.", "Its volume ends 5% smaller than in the measured structure from which it began. The calculation leaves out thermal and zero-point expansion."]}, "run_times": {"this_property": ["r²SCAN+rVV10 single point with electric field gradients (36 atoms, 72 k-points, 800 eV cutoff): 69 s on 16 vCPUs (Intel Xeon).", "r²SCAN+rVV10 single point (36 atoms, 72 k-points): 29 s on 16 vCPUs (Intel Xeon).", "Together these used 26 vCPU-minutes."]}}